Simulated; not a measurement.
{"material": "amorphous As₃₀S₇₀", "nominal_atomic_percent": {"As": 30.0, "S": 70.0}, "how_its_cells_were_made": "A learned potential (a NEP) cooled 6 melts of about 100 atoms (starting temperature 1200 K) at 0.7 K/ps, under 0.3 GPa, and another, PET-MAD, annealed them. VASP, in r²SCAN+rVV10 without spin, then relaxed each glass's atoms and volume at 0 K. The melts were cooled under a load, which was chosen to bring six trial glasses near their measured densities. So fast a quench leaves more disorder than a real glass has, and the composition may really crystallise or unmix.", "cells": 6, "density": {"method": "The volume that VASP's r²SCAN+rVV10 gave after the learned potential's quench.", "known_error": "It was about 4% under the measured density in 32 chalcogenide glasses and films.", "g_per_cm3": 2.78}, "thermal_conductivity": {"method": "Calculated by the harmonic theory of Allen and Feldman, in r²SCAN+rVV10 without spin, by our plane-wave PAW DFT code. That relaxed each cell's atoms again at its volume, to 0.003 eV/Å, and found its force constants by perturbation theory, at 300 eV and Γ. They were interpolated to 4×4×4 wavevectors, with the long-ranged forces of the Born charges. Those forces are left out in cell 5, where the filled and empty levels at that k-point, which may be a defect's, lie within 0.5 eV, and the levels there are smeared by 0.05 eV. A mode's diffusivity sums its couplings to the others by the heat flux, and we gave that sum's delta function a Gaussian's standard deviation of 0.56 to 0.58 meV, which is four spacings of the lower half of the modes. The modes have Bose–Einstein statistics, and the structure is frozen at every temperature. Anharmonicity, the long free paths of sound waves, any electrons' heat and a film's interfaces are left out.", "known_error": "It usually reads low, and it failed its check on changes. For about 35 chalcogenide glasses and films at room temperature, it gave a median of about 0.75 of the measured value, and 0.6 to 1.15 for eight in ten. Most bulk selenides read about 0.7, as did Ge₂Sb₂Te₅, the best-measured film, while one laboratory's films and two Te-rich glasses mostly read high. It followed the changes among bulk Ge–Ga–Se glasses, but among like tellurides it did worse than assuming none. Other temperatures are unchecked, and many such glasses soften or crystallise below 600 K.", "numerical_tests": "In tests on about ten chalcogenide cells, another k-point moved the value at 300 K by up to 4%, and the recommended 500 eV by about 1% at most. Leaving out the Born charges' forces lowered it by 2 to 6%. VASP's force constants, with our own sum, gave 7% more in one cell. Twice the atoms moved GeSe₂'s by −1 ± 3%.", "cautions": ["Some of these results are doubtful; see the notes after them."], "at_300_k_w_per_m_k": 0.177, "its_standard_error_over_the_cells": 0.003, "by_cell_at_300_k_w_per_m_k": {"1": 0.173, "2": 0.188, "3": 0.183, "4": 0.164, "5": 0.179, "6": 0.178}, "thermal_diffusivity_at_300_k_mm2_per_s": 0.129, "by_temperature_w_per_m_k": {"100 K": 0.15, "150 K": 0.164, "200 K": 0.171, "250 K": 0.175, "300 K": 0.177, "400 K": 0.18, "500 K": 0.181, "600 K": 0.182}, "notes_on_the_results": {"cautions": ["In cells 1, 2, 3, 4 and 6, some interpolated modes away from Γ are imaginary, and are left out."]}}, "minimum_thermal_conductivity": {"method": "Cahill and Pohl's formula, for comparison, with the speeds of sound from Voigt's averages of VASP's r²SCAN+rVV10 elastic constants. For those a learned potential proposed how the ions follow a strain.", "known_error": "It reads high. For about 35 chalcogenides, the value at 300 K was a median 1.3 times the measured one, and 1.1 to 2.1 for eight in ten. Such cells' Young's moduli average about 14% under the measured ones, so the speeds are probably a little low.", "longitudinal_and_transverse_speeds_km_per_s": [2.44, 1.29], "at_300_k_w_per_m_k": 0.31, "at_high_temperature_w_per_m_k": 0.31}, "thermodynamics": {"method": "Our harmonic sums over the same r²SCAN+rVV10 modes of our DFT code, at constant volume.", "known_error": "They weren't checked against measurements. They leave out anharmonicity, expansion, the glass transition and the configurational entropy.", "heat_capacity_j_per_g_k": {"100 K": 0.304, "150 K": 0.389, "200 K": 0.443, "250 K": 0.475, "300 K": 0.496, "400 K": 0.52, "500 K": 0.532, "600 K": 0.538}, "vibrational_entropy_at_300_k_j_per_k_and_mole_of_atoms": 33.7, "zero_point_energy_mev_per_atom": 39.0}, "vibrations": {"method": "Our sums over the same harmonic r²SCAN+rVV10 modes and Allen–Feldman diffusivities of our DFT code, with the cells pooled. A participation ratio is 1 where all atoms share a mode's energy equally.", "known_error": "They weren't checked against measurements. In four cells of various glasses, VASP's wavenumbers agreed within about 5 cm⁻¹ (root mean square). So small a cell describes the lowest band poorly, and overstates a localised mode's participation ratio.", "columns": ["per cent of the modes", "their mean diffusivity in mm²/s", "per cent of the conductivity at 300 K", "their mean participation ratio at Γ", "per cent of the infrared intensity at Γ, by the Born charges of cells 1, 2, 3, 4 and 6"], "by_wavenumber_per_cm": {"0 to 50": [11.8, 0.367, 37.4, 0.45, 0.4], "50 to 100": [17.4, 0.204, 30.6, 0.45, 1.8], "100 to 150": [14.3, 0.127, 15.2, 0.38, 3.6], "150 to 200": [12.7, 0.066, 6.9, 0.27, 5.4], "200 to 250": [5.5, 0.021, 0.9, 0.12, 2.3], "250 to 300": [4.4, 0.044, 1.4, 0.09, 31.0], "300 to 350": [13.3, 0.053, 5.0, 0.18, 37.1], "350 to 400": [12.3, 0.029, 2.4, 0.14, 14.7], "400 to 450": [2.3, 0.003, 0.0, 0.04, 1.4], "450 to 500": [4.4, 0.002, 0.1, 0.03, 1.5], "500 to 550": [1.4, 0.002, 0.0, 0.03, 0.5], "550 to 600": [0.2, 0.0, 0.0, 0.02, 0.3]}}, "dielectric_response": {"method": "Perturbation theory in r²SCAN+rVV10 by our DFT code, on one shifted k-point, with the ions' part from the harmonic modes at Γ. One soft mode can dominate that part in a cell, so these are medians over cells 1, 2, 3, 4 and 6.", "known_error": "These weren't checked against measurements, and defect levels in a quenched cell's gap can inflate them. In 99 chalcogenide cells the electronic constant was a median 6% above that of a method in VASP, and the static one 9%.", "electronic_dielectric_constant": 5.53, "static_dielectric_constant": 7.49, "mean_born_charges_e": {"As": 1.8, "S": -0.77}}, "run_times": ["r²SCAN+rVV10 relaxation, perturbation theory with a field and Allen–Feldman sums in our DFT code, 5 runs (100 atoms): 566 to 772 s each on 16 vCPUs (AMD EPYC).", "r²SCAN+rVV10 relaxation, perturbation theory and Allen–Feldman sums in our DFT code (100 atoms): 537 s on 16 vCPUs (AMD EPYC)."]}